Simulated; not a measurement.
{"formula": "FeSnWO6", "space_group": "C2/c", "property": "electric field gradients and quadrupole couplings", "method": {"name": "r²SCAN+U (U = 2.5 eV on Fe and 3 eV on W)", "program": "dft", "known_error": "In our tests on 74 crystals, none a known magnet or with a U, 83 quadrupole couplings lay typically 10% from the measured ones, but small ones can be far off, and in four salts with nearly degenerate d orbitals Fe's Mössbauer splittings were mostly 1.6 to 3 times too large."}, "notes": ["The gradients are for atoms at rest. Vzz is the tensor's principal value of largest size. A coupling is the size of eQVzz/h, for the isotope's tabulated quadrupole moment Q (Stone, IAEA, INDC(NDS)-0833, 2021). A site's number counts its element's sites in the structure's order.", "Spin–orbit coupling is left out, which can move the gradients at and beside Sn and W. In our tests it moved some heavy elements' by next to nothing, and Bi's in Bi₂Se₃ by over half.", "We haven't compared a gradient at W with measurement, so the known error doesn't cover it.", "The gradients are those of the magnetic state, whose order, uneven filling of the orbitals or slight distortion can give a site a gradient or an asymmetry that the structure's symmetry forbids. Where it makes a site's atoms differ, the largest is given. An NQR line leaves out the hyperfine field of that order, which would split it.", "The remaining notes are on the crystal's structure and ground state.", "In our tests on oxides, the gap in r²SCAN with a U missed measured ones by 0.5 eV on average, and was about as often too wide as too narrow.", "r²SCAN+U can choose the wrong magnetic order, or give one to a crystal that really has none.", "With a U, an order of the d orbitals can distort a crystal far more than it really does."], "caution": "Some of these results are doubtful; see the notes after them.", "values": {"sites": {"Fe": {"Vzz_1e21_V_per_m2": 14.4, "asymmetry": 0.25}, "Sn": {"Vzz_1e21_V_per_m2": 1.3, "asymmetry": 0.5}, "W": {"Vzz_1e21_V_per_m2": 11.8, "asymmetry": 0.56}, "O1": {"Vzz_1e21_V_per_m2": 6.91, "asymmetry": 0.97, "isotope": "17O", "quadrupole_coupling_size_MHz": 4.28, "highest_NQR_line_MHz": 1.14}, "O2": {"Vzz_1e21_V_per_m2": 6.4, "asymmetry": 0.93, "Vzz_axis": "towards a neighbouring Sn", "isotope": "17O", "quadrupole_coupling_size_MHz": 3.96, "highest_NQR_line_MHz": 1.06}, "O3": {"Vzz_1e21_V_per_m2": 6.39, "asymmetry": 0.69, "Vzz_axis": "towards a neighbouring Sn", "isotope": "17O", "quadrupole_coupling_size_MHz": 3.96, "highest_NQR_line_MHz": 1.1}}}, "structure": {"cell": {"a": 5.09, "b": 8.788, "c": 9.071, "beta": 91.11}, "sites": [["Fe", "4e", 0, 0.3461, 0.25], ["Sn", "4a", 0, 0, 0], ["W", "4e", 0, 0.6638, 0.25], ["O", "8f", 0.1512, 0.1718, 0.6342], ["O", "8f", 0.1669, 0.4813, 0.6249], ["O", "8f", 0.19, 0.1614, 0.1294]], "relaxed_in": "r²SCAN+U (U = 2.5 eV on Fe and 3 eV on W)", "starting_structure": "a calculated one from the Alexandria database"}, "ground_state": {"method": "r²SCAN+U", "program": "dft", "energy_above_hull_meV_per_atom": 100, "magnetic_order": "antiferromagnetic"}, "notes_on_the_results": {"notes": ["By Löwdin's projections, O1's p orbital along the axis of Vzz holds 1.58 electrons, and the two across it 1.74 each on average; O2's p orbital along the axis of Vzz holds 1.58 electrons, and the two across it 1.72 each on average; O3's p orbital along the axis of Vzz holds 1.58 electrons, and the two across it 1.72 each on average. These counts move charge from anions to cations, so they compare only between sites with like neighbours, and to about 0.03 electron. In our tests an imbalance of under 0.2 electron followed the gradient poorly.", "Where the asymmetry is near 1, Vzz's sign and axis say little.", "The remaining notes are on the crystal's structure and ground state.", "The crystal's relaxation began in space group P-31c with 18 atoms in the primitive cell, and didn't keep that symmetry.", "The electrons with a U may settle in several states, and this is the lowest that a search found in this cell."]}, "run_times": {"this_property": ["r²SCAN+U single point with electric field gradients (36 atoms, 90 k-points, spin-polarised): 48 s on 16 vCPUs (AMD EPYC).", "r²SCAN+U single point (36 atoms, 90 k-points, spin-polarised): 62 s on 16 vCPUs (AMD EPYC).", "Together these used 29 vCPU-minutes."]}}